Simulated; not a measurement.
{"formula": "CuHg2GaTe4", "space_group": "I-4", "property": "band gap under pressure", "method": {"name": "r²SCAN+rVV10, from cells of slightly less and more volume with the shape and atoms relaxed, at 0 K", "program": "dft", "known_error": "In our tests of r²SCAN on nine mostly stiff crystals without moments, the gap's dE/d ln V was on average 1.0 eV from the measured one and its dE/dP 7 meV per GPa, though a soft crystal's error per GPa can be many times that."}, "notes": ["The remaining notes are on the crystal's structure and ground state.", "r²SCAN+rVV10 puts Cu's and Ag's filled d levels too high, so such a compound's gap is typically 0.6 to 1.1 eV too narrow, and can close."], "caution": "Some of these results are doubtful; see the notes after them.", "values": {"gap_slope_with_pressure_meV_per_GPa": null, "gap_slope_with_log_volume_eV": null, "least_direct_gap_slope_with_log_volume_eV": null, "hydrostatic_bulk_modulus_GPa": 49.7}, "structure": {"cell": {"a": 6.289, "c": 12.348}, "sites": [["Cu", "2a", 0, 0, 0], ["Hg", "2b", 0, 0, 0.5], ["Hg", "2c", 0, 0.5, 0.25], ["Ga", "2d", 0, 0.5, 0.75], ["Te", "8g", 0.2179, 0.2454, 0.8784]], "relaxed_in": "r²SCAN+rVV10", "starting_structure": "a calculated one from the Alexandria database"}, "ground_state": {"method": "r²SCAN+rVV10", "program": "dft", "energy_above_hull_meV_per_atom": 0, "band_gap_eV": 0.08, "band_gap_with_spin_orbit_eV": 0.0, "magnetic_order": "none"}, "notes_on_the_results": {"notes": ["With 1% less and more volume (steps of 0.01 in ln V), and the shape and atoms relaxed, the pressure changes by +0.51 and −0.48 GPa, which is a bulk modulus of 49.7 GPa. Each 1% of volume changes a by 0.32% and c by 0.36%.", "The r²SCAN+rVV10 gap falls under 0.05 eV, which counts as none, when stretched, so no slope is given. From the squeezed cell to the stretched one, the conduction bands begin 0.116, 0.081 and 0.045 eV above the top of the valence bands.", "Spin–orbit coupling closes the gap in r²SCAN+rVV10, so these values, which leave it out, may be far off."]}, "run_times": {"this_property": ["r²SCAN+rVV10 relaxation in a fixed cell, 7 runs (8 atoms, 432 k-points): from 15 s (1 step) to 28 s (3 steps) on 16 vCPUs (AMD EPYC), summing to 2.5 min.", "r²SCAN+rVV10 single point with band energies, 3 runs (8 atoms): from 11 s (5×5×5 k-mesh, bands at 80 k-points) to 21 s (200 k-points, bands at 144 k-points) on 16 vCPUs (AMD EPYC), summing to 51 s.", "Together these used 54 vCPU-minutes."]}}